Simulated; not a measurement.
{"film": "Rh", "face": "Rh(100)", "precursor": "Rh(CH2CHCH2)(CO)2", "co_reactants": ["H2"], "about": "A calculated cycle of thermal atomic layer deposition (ALD), in growth on one face of the film itself, so it says nothing of nucleation on another material. Its values are calculated, and use a measurement only where they say so. The precursor and the process may never have been tried, and volatility wasn't calculated. * marks an adsorbed species, (g) a gas and (s) a solid. Formulas show which atoms are joined, and no multiple bonds.", "caveat": "In rev-vdW-DF2's tests of this slab with Cl, CO and an adatom, a finer k-mesh than the energies' moved an energy of adsorption by up to 0.01 eV (0.6%), a wider cell (where the site was the same) by 0.007 eV (0.4%), and more held layers by 0.02 eV (1.1%), where the percentages are of those energies' mean size.", "series": ["Thermal ALD on Rh(100) with H2, in which the metal's precursor changes", "Thermal ALD on Rh(100) from Rh(CH2CHCH2)(CO)2, in which the co-reactant changes", "Thermal ALD from Rh(CH2CHCH2)(CO)2 and H2, in which the film or its face changes"], "conditions": "Rh(CH2CHCH2)(CO)2 at 10 Pa for 2 s, then H2 at 100 Pa for 10 s, each followed by 5 s in vacuum.", "method": {"slab": "The slab was cut from the crystal at rev-vdW-DF2's lattice (a = 3.811 Å), and is 7.6 Å thick, with its lowest 60% of atoms held. In rev-vdW-DF2 its surface energy is 14% above that of the lowest face that was tried, (111).", "dft": "Plane-wave PAW DFT in our DFT code. Each adsorbed fragment and each step was calculated alone on a slab about 11 to 14 Å wide. Learned potentials proposed poses and paths, and rev-vdW-DF2 gave the structures and the adsorbates' harmonic vibrations. r²SCAN+rVV10, optB88-vdW and RPBE are single points on those. optB88-vdW is close kin to rev-vdW-DF2, so their agreement shows little. RPBE has no dispersion, and can leave a molecule unbound on those structures, which acts as a false barrier to its landing, so its kinetics means little for bulky precursors.", "network": "The steps were listed by rule: the loss of each ligand, the scissions of small fragments, chosen transfers of H and of ligands, and the ways to volatile products. A step outside that list may be faster. A metal complex or silane that any of our cycles doses is taken only in the pose in which it lands, even where a step makes it on the face. Some have a form that is lower by 0.2 to about 2 eV, so such a step can be far too slow. A larger ligand breaks down only by the one or two routes that a rough search with the learned potential PET-MAD found easiest, and takes H in one order. That choice matters: for one Ru precursor, adding other cycles' carbon fragments cut the growth 7 to 600 times, and the precursor's own deposition thousands of times.", "rates": "Harmonic transition-state theory, on the adsorbates' own modes less a saddle's lowest, with those under 50 cm⁻¹ raised to that, and ideal gases with their full entropy. There's no tunnelling, and equivalent paths count once. Diffusion and a molecule's landing in its adsorbed state are assumed to have no barrier. An atom joins or leaves a solid, with no barrier, as a bare adatom. On a flat face a lone one usually lies well above the solid, so the last ligand may leave more easily at a real step or island. A metal atom can also do so with one of the face's O, as at a kink, and in a further run with one halogen. Either can give etching, which may or may not be real. Where DFT's layers of a compound film's own elements, or of Al or Zn, gather into islands, atoms also pass straight between those and the solids, which can speed etching as well as growth, though a step's values are a lone adatom's. Other atoms first have to leave theirs.", "simulation": "Our own mean-field rate equations, with 15 sites a nm² and nothing fitted to measurements, ran from the clean face for up to 100 cycles. Residues can go on building up for thousands, so even a growth that isn't marked as still changing may later fall, or stop. By-products never return, one with a metal, Si or B but no C or H leaves no faster than its vapour pressure in that functional allows (where it isn't also a reactant, and the calculated solids and 100 Pa of O2 can make it up; RPBE's is often many powers of ten above the others', and can give false etching), and the face keeps its structure. In a cycle, residues stay on top and block the face, and a solid that their chemical potentials favour is only noted. The precursor was also run by itself, on the steps that all its cycles on this face share, and once more with its metal's carbides, nitrides, oxides and phosphides free to grow and one atomic layer of the film within reach. Any carbon of its own can also become graphite, with no barrier, in a third such run, and in no other. In those three its own O, and its N except on a nitride, are crowded as its other fragments are. No other solid has a surface of its own, so the model can miss the growth of an oxide that ends a real window. The cycles ended sooner only where they repeated exactly, or were very slow to integrate. Any others are marked as still changing if their deposit varied by over 5% plus 0.005 atoms a nm² in the last 30, unless they swing. A swing's mean can depend on the time steps. Bare foreign adatoms that are under 1e-20 a site name no solid, unless the face also holds islands of them, or bare carbon chains.", "crowding": "A fragment's binding weakens as in DFT's layers of it, or of one with the same two or more atoms other than H, and steeply beyond the densest, which a small cell can make too sharp for a large ligand. Any other, and NH3, is raised by the layer's spreading pressure times its van der Waals footprint, and if it's volatile by at most its binding. Any attraction in DFT's layers is left out, unless single atoms gather into islands. A gas with a calculated vapour pressure counts as volatile above 1e-4 Pa, a sharp switch that can itself start or stop the growth. Only this cycle's own layers lend their curves, so another cycle on this face may crowd the same fragment differently. A molecule that may lie on top of the layer takes almost no room, so one that evaporates slowly can pile up past a layer. A metal complex's saddle is raised as its reactants are, and any other by the mean of its two sides. There are no hydrogen bonds between unlike species, so NH3 and H2O are hindered too much. In 5678 of our rev-vdW-DF2 calculations of a fragment or a saddle in a layer of another, made after this rule was chosen, the mean rise was 0.52 eV, and 0.80 eV by this rule, whose mean error was 0.50 eV (77% of the rises' mean size). 40% of those layers were of O, CO, Cl or F, and 75% on pure metals. A full layer can jam, since a step's products need their whole size in it, which can give a false lack of growth. Growth can be very sensitive to those sizes: making one residue 7% smaller cut one cycle's a hundredfold, and giving fragments that differ only in H their own sizes, in place of one, moved some onsets by over 200 K, in several functionals alike. The model also assumes that H crowds only H, that bare metal atoms crowd only each other, that a co-reactant's own O, N, halogen, Si, B, Al or Zn species crowd only each other (but for O beside a halide or oxide precursor), and that all the rest crowd each other. In DFT's layers those groups do crowd each other. The assumption stands in for a real layer's defects and for reactions on top of it, so the groups' amounts can add up to more than a real face holds. One further run has a single group. Where a layer was calculated in two cells, and its lone fragment binds more strongly in the wider one than in the narrower, that gain is left out, as is any smaller repulsion."}, "checks_against_measurements": ["This model missed our pass mark against published processes (70% of each outcome right, and temperatures within 50 K, better than guessing their median and 75% in order). So did an earlier version, whose cases guided its changes. It ran at its own doses, on flat faces, and is fitted to no case, but wasn't built blind to any. Growth counted, self-limited or not, at any temperature that the paper tried, unless one foreign solid stayed favoured. The figures are rev-vdW-DF2's. Its new cases are too few for a pass. Of 6 processes that grew the metal, it grew it in 3, but all of those are just old cases with one more dose. In 6 that grew an oxide or a nitride, it grew no metal, but nothing else either. For 7 precursors, its temperatures of decomposition were a mean 219 K from the published ones (42% of the absolute temperature; +162 K with its sign), or 120 K (23%; +40 K) if their carbon can become graphite, against 85 K for guessing their median. Many of the published ones are only upper bounds, and one is disputed. On the old cases, which are no test of the changes, it grew the metal in 19 of the 24 that did (RPBE in 4, and rev-vdW-DF2 in 2 if every adsorbate crowds every other), and wrongly in 3 of the 11 that didn't. It was off by 78 K (16%; +58 K) in 18 lowest reported temperatures of growth, against 47 K for guessing, and by 267 K (50%; +255 K) in 8 of decomposition, or 126 K (24%; +37 K) with graphite, against 86 K. Temperatures outside 50 to 650 °C count as those ends, and without graphite 9 of the 15 precursors didn't decompose below 650 °C. Most of the processes that grew the metal burn the ligands of Ru, Rh or Ir, and none confirms the model's growth from a chloride, or of a silicide or an aluminide.", "The model also missed our pass mark on published processes for Co, Cu, Ni, Pt, W and four nitrides, with no silicide or aluminide among them. They were listed beforehand, but the model was then changed after runs on closely related cycles, and a few weren't calculated. In rev-vdW-DF2 it grew the metal in 13 of 15 that did (7 if every adsorbate crowds every other, and 4 in RPBE), though two of those were only a Cu precursor's own decomposition. The count stayed at 13 until more of nitrogen's steps were added, which made it 14, but that came after these results had been seen, so the gain is no test. It grew the metal in just 2 of 12 more that had been set aside as poorer tests. It grew a conducting nitride in 2 of 10 that did, and only from 450 °C. Of 28 that gave an oxide, another nitride or nothing, it wrongly grew the conductor in 11 (4 with that crowding), and nothing in 14. With O₂ or O₃ as the only co-reactant, all 12 processes of Co, Cu, Ni and W really gave oxides, but it gave the metal in 7. It was off by a mean 122 K (23% of the absolute temperature; +89 K with its sign) in 11 lowest reported temperatures of growth, most of all on the nitrides, against 79 K for guessing their median. In 11 temperatures of decomposition, many only bounds and none on Cu or Ni, it was off by 264 K (51%; +264 K), or 135 K (26%; +84 K) with graphite, against 66 K. Those figures count as 650 °C the 2 that didn't grow below that, and the 7 that didn't decompose (1 with graphite).", "Against the tabulated enthalpies of 26 whole reactions of 12 precursors (halides, carbonyls and RuO₄), for each molecule of precursor, the mean absolute error was 1.57 eV (47% of the mean size) in rev-vdW-DF2, 1.59 (47%) in r²SCAN+rVV10, 1.94 (57%) in optB88-vdW and 1.76 (52%) in RPBE. Every one was too far uphill in every method, so the methods' spread doesn't show this error. VASP repeated three of them in all but RPBE, and was a further 0.05 to 0.36 eV uphill (2% to 13% of the error). In rev-vdW-DF2, 93 differences between them of over 0.3 eV (5.1 on average) were 15% off, and 95% had the right sign. So rev-vdW-DF2 missed our pass mark (0.5 eV and 15%). For 3 that burn two precursors' ligands, the mean absolute error was 5.53 eV (8.9% of the mean size) in rev-vdW-DF2, 4.46 (7.1%) in r²SCAN+rVV10, 5.67 (9.1%) in optB88-vdW and 4.88 (7.8%) in RPBE. So rev-vdW-DF2 missed our pass mark (the same).", "Against 15 barriers of small molecules on Ru, Rh, Ir and NiAl, derived from measurements (three are those of functionals that match molecular beams, one of them RPBE), the mean absolute error was 0.41 eV (46% of the mean size) in rev-vdW-DF2, 0.50 (55%) in r²SCAN+rVV10, 0.35 (39%) in optB88-vdW and 0.16 (18%) in RPBE. On average rev-vdW-DF2 put the 7 from the gas 0.56 eV (77%) too low, the 5 splittings on the surface 0.29 eV (31%) too low and the 3 recombinations 0.28 eV (22%) too high. In rev-vdW-DF2, 29 differences between them of over 0.2 eV (0.87 on average) were 58% off, and 86% had the right sign. So rev-vdW-DF2 missed our pass mark (0.2 eV and 25%, with differences under 50% off and 85% right in sign). RPBE met it. Trends between faces are barely tested. No measured case had a halogen, a precursor or a large ligand, or was on Mo or a silicide.", "Against 9 binding energies of H, O and small molecules on Ru, Rh and Ir, derived from measurements, the mean absolute error was 0.33 eV (29% of the mean size) in rev-vdW-DF2, 0.49 (43%) in r²SCAN+rVV10, 0.33 (29%) in optB88-vdW and 0.29 (25%) in RPBE. In rev-vdW-DF2, all of them were too strong. RPBE's error is mostly that of NH₃ and two alkanes, which it binds too weakly or not at all. In rev-vdW-DF2, 7 differences between them of over 0.2 eV (0.61 on average) were 25% off, and 100% had the right sign. So rev-vdW-DF2 missed our pass mark (0.2 eV and 25%, with differences under 50% off and 85% right in sign). Trends between faces are barely tested. No measured case had a halogen, a precursor or a large ligand, or was on Mo or a compound."], "this_network": {"fragments": 47, "steps": {"with a saddle": 73, "with no saddle on their lowest proposed path": 1}, "layers": 11}, "how_steps_are_given": "Each functional's list is the reaction energy and the barrier (electronic, in eV), and log10 of the rate constant per second at 200, 300 and 400 °C. All are for the bare face, and count from reactants that lie apart, so crowding changes them. A rate is the constant times each reactant's coverage, and a landing's is for one site at its dose's pressure. The bonds and the prefactor are rev-vdW-DF2's, and the prefactor goes with the electronic barrier at 300 °C. The lists of fastest steps rank only scissions, chosen transfers and desorption, and not additions or most other reverse steps, which may be faster.", "cycle": {"simulation": "rev-vdW-DF2's at 250 °C", "outcome": "self-limited growth", "its last cycle's balance for each Rh atom, to two figures, without traces but with side reactions, which an endless supply of gas can make huge": "Rh(CH2CHCH2)(CO)2(g) + 2.4 H2(g) → Rh(s) + 0.57 C2H4(g) + 2 CO(g) + 1.9 CH4(g)", "route": "One closed route along that cycle's net flows, for one unit of Rh. Others run beside it, so its net reaction needn't be the balance.", "net": {"reaction": "Rh(CH2CHCH2)(CO)2(g) + 7/2 H2(g) → Rh(s) + 2 CO(g) + 3 CH4(g)", "electronic energy, and free energy at 200, 300 and 400 °C with each gas at 1 bar, in eV": {"rev-vdW-DF2": [-2.17, -2.19, -2.28, -2.36], "r²SCAN+rVV10": [-2.47, -2.49, -2.58, -2.66], "optB88-vdW": [-2.18, -2.2, -2.29, -2.36], "RPBE": [-2.28, -2.3, -2.39, -2.47]}, "agreement": "The functionals agree on the sign at 300 °C, where they differ by up to 0.30 eV, or 13% of its mean size.", "by_other_methods": {"about": "Enthalpy at 298 K, partly from measurement. The gases and the solid's free atoms are in each method, in Gaussians, with rev-vdW-DF2's vibrations. The atoms condense by their elements' measured enthalpies of sublimation (CRC Handbook, 2000), and a compound forms from its elements in rev-vdW-DF2. It has no spin–orbit coupling, whose lowering of a heavy atom would put deposition further downhill. No rate or simulation uses it. Against the tabulated enthalpies of 12 reductions of gaseous halides and oxides by H₂, the mean absolute error was 0.46 eV (20% of the mean size) in ωB97M-V, 0.55 (23%) in ωB97M(2) and 0.35 (15%) in CCSD(T). So ωB97M-V missed our pass mark (0.5 eV and 15%). On the 26 reactions by which the slabs' methods were checked, the mean absolute error was 0.72 eV (21% of the mean size) in ωB97M-V, 0.85 (25%) in ωB97M(2) and 0.32 (9.4%) in CCSD(T). On the 3 that burn ligands, the mean absolute error was 1.68 eV (2.7% of the mean size) in ωB97M-V, 1.68 (2.7%) in ωB97M(2) and 0.32 (2.1%) in CCSD(T) (on the 1 that gave a value). No scored case had Rh or Ir.", "enthalpy_at_25_°C_eV": {"CCSD(T)": -2.61, "ωB97M-V": -3.1, "ωB97M(2)": -2.47}}}, "doses": [{"dose": "Rh(CH2CHCH2)(CO)2", "sum": "Rh(CH2CHCH2)(CO)2(g) → Rh(s) + 2 CO(g) + 2 H2(g) + CHC* + C*", "steps": [{"step": "Rh(CH2CHCH2)(CO)2(g) → Rh(CH2CHCH2)(CO)2*", "rev-vdW-DF2": [-3.73, 0.0, 3.8, 3.7, 3.7], "r²SCAN+rVV10": [-4.36, 0.0, 3.8, 3.7, 3.7], "optB88-vdW": [-3.59, 0.0, 3.8, 3.7, 3.7], "RPBE": [-1.72, 0.0, 3.8, 3.7, 3.7]}, {"step": "Rh(CH2CHCH2)(CO)2* → Rh(CH2CHCH)(CO)2* + H*", "rev-vdW-DF2": [-0.23, 0.33, 10.6, 11.0, 11.4], "r²SCAN+rVV10": [-0.26, 0.34, 10.5, 11.0, 11.3], "optB88-vdW": [-0.24, 0.37, 10.2, 10.7, 11.1], "RPBE": [-0.13, 0.38, 10.1, 10.6, 11.0], "bonds_at_the_saddle": "C–H 1.62 Å", "log10_prefactor": 14.0}, {"step": "Rh(CH2CHCH)(CO)2* → Rh(CO)2* + CH2CHCH*", "rev-vdW-DF2": [-0.27, 0.2, 11.0, 11.3, 11.6], "r²SCAN+rVV10": [-0.33, 0.19, 11.0, 11.4, 11.6], "optB88-vdW": [-0.24, 0.2, 10.9, 11.3, 11.6], "RPBE": [-0.32, 0.17, 11.2, 11.6, 11.8], "bonds_at_the_saddle": "Rh–C 2.65 Å", "log10_prefactor": 13.1}, {"step": "Rh(CO)2* → Rh(CO)* + CO*", "rev-vdW-DF2": [0.14, 0.18, 10.3, 10.6, 10.8], "r²SCAN+rVV10": [0.11, 0.11, 11.1, 11.3, 11.4], "optB88-vdW": [0.18, 0.22, 9.9, 10.2, 10.5], "RPBE": [0.23, 0.35, 8.6, 9.2, 9.6], "bonds_at_the_saddle": "Rh–O 3.03 Å", "log10_prefactor": 12.2}, {"step": "CH2CHCH* → CH2CCH* + H*", "rev-vdW-DF2": [-0.34, 0.24, 11.4, 11.7, 11.9], "r²SCAN+rVV10": [-0.38, 0.25, 11.3, 11.6, 11.8], "optB88-vdW": [-0.31, 0.29, 10.9, 11.3, 11.6], "RPBE": [-0.32, 0.26, 11.2, 11.5, 11.8], "bonds_at_the_saddle": "C–H 1.56 Å", "log10_prefactor": 13.8}, {"step": "CH2CCH* → CHCCH* + H*", "rev-vdW-DF2": [0.21, 0.82, 6.1, 7.3, 8.2], "r²SCAN+rVV10": [0.14, 0.79, 6.4, 7.6, 8.5], "optB88-vdW": [0.29, 0.93, 4.9, 6.4, 7.4], "RPBE": [0.32, 0.93, 4.9, 6.4, 7.4], "bonds_at_the_saddle": "C–H 1.43 Å", "log10_prefactor": 14.6}, {"step": "CHCCH* → CHC* + CH*", "rev-vdW-DF2": [-0.73, 0.86, 4.3, 5.8, 6.9], "r²SCAN+rVV10": [-0.85, 0.86, 4.3, 5.8, 6.9], "optB88-vdW": [-0.63, 0.95, 3.4, 5.1, 6.3], "RPBE": [-0.68, 0.93, 3.6, 5.2, 6.4], "bonds_at_the_saddle": "C–C 1.79 Å", "log10_prefactor": 13.4}, {"step": "Rh(CO)* → Rh* + CO*", "rev-vdW-DF2": [-0.11, 0.23, 10.5, 11.0, 11.3], "r²SCAN+rVV10": [-0.09, 0.24, 10.4, 10.9, 11.2], "optB88-vdW": [-0.16, 0.17, 11.1, 11.5, 11.7], "RPBE": [-0.18, 0.12, 11.7, 11.9, 12.1], "bonds_at_the_saddle": "Rh–C 2.56 Å", "log10_prefactor": 13.0}, {"step": "CO* → CO(g)", "times": "2", "rev-vdW-DF2": [2.12, 2.12, -6.1, -2.3, 0.3], "r²SCAN+rVV10": [2.33, 2.33, -8.4, -4.2, -1.3], "optB88-vdW": [2.06, 2.06, -5.5, -1.8, 0.7], "RPBE": [1.66, 1.66, -1.3, 1.7, 3.7], "log10_prefactor": 16.3}, {"step": "CH* → C* + H*", "rev-vdW-DF2": [-0.2, 0.64, 7.6, 8.6, 9.3], "r²SCAN+rVV10": [-0.31, 0.61, 8.0, 9.0, 9.6], "optB88-vdW": [-0.14, 0.74, 6.7, 7.8, 8.7], "RPBE": [-0.11, 0.73, 6.7, 7.9, 8.7], "bonds_at_the_saddle": "C–H 1.39 Å", "log10_prefactor": 14.3}, {"step": "2 H* → H2*, with no saddle by assumption", "times": "2", "note": "Many starts of H2* fell apart as they relaxed on the learned potential PET-MAD, so the simulation lets it split and rejoin with no saddle, beside any path that has one. DFT didn't test that.", "reaction_energy_eV": {"rev-vdW-DF2": 0.99, "r²SCAN+rVV10": 1.2, "optB88-vdW": 0.89, "RPBE": 0.8}}, {"step": "H2* → H2(g)", "times": "2", "rev-vdW-DF2": [0.05, 0.05, 11.3, 11.2, 11.2], "r²SCAN+rVV10": [0.08, 0.08, 11.0, 11.0, 11.0], "optB88-vdW": [0.07, 0.07, 11.1, 11.1, 11.1], "RPBE": [-0.05, 0.0, 12.4, 12.1, 11.9], "log10_prefactor": 11.7}, {"step": "Rh* → Rh(s)", "reaction_energy_eV": {"rev-vdW-DF2": -0.83, "r²SCAN+rVV10": -0.84, "optB88-vdW": -0.76, "RPBE": -0.67}}]}, {"dose": "H2", "sum": "11/2 H2(g) + CHC* + C* → 3 CH4(g)", "steps": [{"step": "H2(g) → H2*", "times": "11/2", "rev-vdW-DF2": [-0.05, 0.0, 5.8, 5.7, 5.7], "r²SCAN+rVV10": [-0.08, 0.0, 5.8, 5.7, 5.7], "optB88-vdW": [-0.07, 0.0, 5.8, 5.7, 5.7], "RPBE": [0.05, 0.05, 5.8, 5.7, 5.7]}, {"step": "H2* → 2 H*, with no saddle by assumption", "times": "11/2", "note": "Many starts of H2* fell apart as they relaxed on the learned potential PET-MAD, so the simulation lets it split and rejoin with no saddle, beside any path that has one. DFT didn't test that.", "reaction_energy_eV": {"rev-vdW-DF2": -0.99, "r²SCAN+rVV10": -1.2, "optB88-vdW": -0.89, "RPBE": -0.8}}, {"step": "CHC* + H* → C2H2*", "rev-vdW-DF2": [-0.09, 0.69, 5.5, 6.8, 7.7], "r²SCAN+rVV10": [0.01, 0.76, 4.8, 6.2, 7.2], "optB88-vdW": [-0.17, 0.69, 5.4, 6.7, 7.7], "RPBE": [-0.16, 0.68, 5.6, 6.9, 7.8], "bonds_at_the_saddle": "C–H 1.54 Å", "log10_prefactor": 12.8}, {"step": "C2H2* → 2 CH*", "rev-vdW-DF2": [-0.55, 1.21, 0.7, 2.9, 4.4], "r²SCAN+rVV10": [-0.67, 1.19, 1.0, 3.1, 4.6], "optB88-vdW": [-0.41, 1.3, -0.3, 2.1, 3.7], "RPBE": [-0.48, 1.25, 0.3, 2.5, 4.1], "bonds_at_the_saddle": "C–C 1.89 Å", "log10_prefactor": 13.5}, {"step": "C* + H* → CH*", "rev-vdW-DF2": [0.2, 0.85, 4.3, 5.8, 6.9], "r²SCAN+rVV10": [0.31, 0.92, 3.6, 5.2, 6.4], "optB88-vdW": [0.14, 0.87, 4.0, 5.6, 6.7], "RPBE": [0.11, 0.84, 4.4, 5.9, 7.0], "bonds_at_the_saddle": "C–H 1.39 Å", "log10_prefactor": 13.3}, {"step": "CH* + H* → CH2*", "times": "3", "rev-vdW-DF2": [0.77, 0.79, 4.3, 5.9, 7.0], "r²SCAN+rVV10": [0.81, 0.84, 3.8, 5.5, 6.7], "optB88-vdW": [0.76, 0.81, 4.3, 5.8, 6.9], "RPBE": [0.74, 0.77, 4.6, 6.1, 7.2], "bonds_at_the_saddle": "C–H 1.42 Å", "log10_prefactor": 12.8}, {"step": "CH2* + H* → CH3*", "times": "3", "rev-vdW-DF2": [0.22, 0.56, 6.2, 7.5, 8.3], "r²SCAN+rVV10": [0.33, 0.67, 5.1, 6.5, 7.5], "optB88-vdW": [0.08, 0.45, 7.4, 8.4, 9.2], "RPBE": [0.04, 0.42, 7.6, 8.6, 9.3], "bonds_at_the_saddle": "C–H 1.66 Å", "log10_prefactor": 12.4}, {"step": "CH3* + H* → CH4*", "times": "3", "rev-vdW-DF2": [0.12, 0.59, 7.1, 8.3, 9.2], "r²SCAN+rVV10": [0.27, 0.69, 6.1, 7.5, 8.4], "optB88-vdW": [0.0, 0.57, 7.4, 8.5, 9.3], "RPBE": [-0.28, 0.46, 8.5, 9.4, 10.1], "bonds_at_the_saddle": "C–H 1.53 Å", "log10_prefactor": 13.5}, {"step": "CH4* → CH4(g)", "times": "3", "rev-vdW-DF2": [0.15, 0.15, 11.0, 11.2, 11.2], "r²SCAN+rVV10": [0.22, 0.22, 10.3, 10.6, 10.7], "optB88-vdW": [0.2, 0.2, 10.6, 10.8, 10.9], "RPBE": [-0.13, 0.0, 13.0, 13.1, 13.1], "log10_prefactor": 12.5}]}]}, "competing_reactions": {"fastest_steps_of_each_reactant_and_ligand": {"Rh(CH2CHCH2)(CO)2*": [{"step": "Rh(CH2CHCH2)(CO)2* → Rh(CH2CHCH2)(CO)* + CO*", "rev-vdW-DF2": [-0.24, 0.15, 12.2, 12.4, 12.6], "r²SCAN+rVV10": [-0.26, 0.14, 12.2, 12.5, 12.7], "optB88-vdW": [-0.27, 0.09, 12.8, 12.9, 13.0], "RPBE": [-0.25, 0.08, 12.9, 13.0, 13.1], "bonds_at_the_saddle": "Rh–C 2.51 Å", "log10_prefactor": 13.7}, {"step": "Rh(CH2CHCH2)(CO)2* → Rh(CO)2* + CH2CHCH2*", "rev-vdW-DF2": [-0.37, 0.24, 11.5, 11.9, 12.2], "r²SCAN+rVV10": [-0.38, 0.31, 10.8, 11.3, 11.7], "optB88-vdW": [-0.44, 0.16, 12.4, 12.6, 12.8], "RPBE": [-0.48, 0.14, 12.6, 12.8, 13.0], "bonds_at_the_saddle": "Rh–C 3.06 Å", "log10_prefactor": 14.1}, {"step": "Rh(CH2CHCH2)(CO)2* → Rh(CH2CHCH)(CO)2* + H*", "values": "as above"}, {"step": "Rh(CH2CHCH2)(CO)2* → Rh(CH2CHCH2)(CO)2(g)", "rev-vdW-DF2": [3.73, 3.73, -20.9, -14.0, -9.1], "r²SCAN+rVV10": [4.36, 4.36, -27.6, -19.5, -13.9], "optB88-vdW": [3.59, 3.59, -19.4, -12.7, -8.1], "RPBE": [1.72, 1.72, 0.5, 3.7, 5.9], "log10_prefactor": 18.8}], "H2*": [{"step": "H2* → 2 H*", "note": "Its lowest proposed path had no saddle. Any further barrier is the height of a pose on that path over the lowest one.", "rev-vdW-DF2": [-0.99, 0.01, 12.6, 12.7, 12.8], "r²SCAN+rVV10": [-1.2, 0.03, 12.4, 12.5, 12.6], "optB88-vdW": [-0.89, 0.01, 12.6, 12.7, 12.8], "RPBE": [-0.8, 0.0, 13.0, 13.1, 13.1], "log10_prefactor": 12.8}, {"step": "H2* → H2(g)", "values": "as above"}], "CH2CHCH2*": [{"step": "CH2CHCH2* → CH2CHCH* + H*", "rev-vdW-DF2": [-0.13, 0.35, 10.2, 10.6, 10.9], "r²SCAN+rVV10": [-0.21, 0.31, 10.6, 10.9, 11.2], "optB88-vdW": [-0.04, 0.44, 9.2, 9.8, 10.2], "RPBE": [0.02, 0.48, 8.7, 9.4, 9.9], "bonds_at_the_saddle": "C–H 1.62 Å", "log10_prefactor": 13.7}], "CO*": [{"step": "CO* → CO(g)", "values": "as above"}, {"step": "CO* → C* + O*", "rev-vdW-DF2": [0.24, 2.0, -8.6, -5.0, -2.5], "r²SCAN+rVV10": [0.05, 2.01, -8.7, -5.1, -2.5], "optB88-vdW": [0.37, 2.13, -10.0, -6.1, -3.4], "RPBE": [0.64, 2.31, -11.9, -7.7, -4.8], "bonds_at_the_saddle": "C–O 1.87 Å", "log10_prefactor": 12.6}]}, "the_precursor_alone": {"about": "One dose and purge of the precursor on the clean face at 400 °C, in rev-vdW-DF2's simulation.", "gases_given_off_less_taken_up_per_nm2": {"H2(g)": 10, "CO(g)": 8.7, "Rh(CH2CHCH2)(CO)2(g)": -4.4, "C2H2(g)": 0.49}, "left_on_each_nm2": {"C*": 12}, "one_of_its_routes": "Rh(CH2CHCH2)(CO)2(g) → Rh(s) + 2 CO(g) + 5/2 H2(g) + 3 C*", "steps": [{"step": "Rh(CH2CHCH2)(CO)2(g) → Rh(CH2CHCH2)(CO)2*", "values": "as above"}, {"step": "Rh(CH2CHCH2)(CO)2* → Rh(CH2CHCH)(CO)2* + H*", "values": "as above"}, {"step": "Rh(CH2CHCH)(CO)2* → Rh(CO)2* + CH2CHCH*", "values": "as above"}, {"step": "Rh(CO)2* → Rh(CO)* + CO*", "values": "as above"}, {"step": "CH2CHCH* → CH2CCH* + H*", "values": "as above"}, {"step": "CH2CCH* → CHCCH* + H*", "values": "as above"}, {"step": "CHCCH* → CHC* + CH*", "values": "as above"}, {"step": "Rh(CO)* → Rh* + CO*", "values": "as above"}, {"step": "CHC* → C2* + H*", "rev-vdW-DF2": [0.84, 1.5, -1.5, 1.1, 2.9], "r²SCAN+rVV10": [0.73, 1.49, -1.4, 1.2, 3.0], "optB88-vdW": [0.82, 1.49, -1.4, 1.1, 3.0], "RPBE": [0.9, 1.55, -2.1, 0.6, 2.5], "bonds_at_the_saddle": "C–H 1.63 Å", "log10_prefactor": 14.3}, {"step": "C2* → 2 C*", "rev-vdW-DF2": [-1.88, 0.79, 4.3, 5.7, 6.7], "r²SCAN+rVV10": [-2.01, 0.79, 4.3, 5.7, 6.7], "optB88-vdW": [-1.68, 0.91, 3.0, 4.6, 5.8], "RPBE": [-1.75, 0.85, 3.7, 5.2, 6.3], "bonds_at_the_saddle": "C–C 1.80 Å", "log10_prefactor": 12.7}, {"step": "CO* → CO(g)", "times": "2", "values": "as above"}, {"step": "CH* → C* + H*", "values": "as above"}, {"step": "2 H* → H2*, with no saddle by assumption", "times": "5/2", "values": "as above"}, {"step": "H2* → H2(g)", "times": "5/2", "values": "as above"}, {"step": "Rh* → Rh(s)", "values": "as above"}]}, "by_thermodynamics": {"about": "Each reactant's most favourable overall reaction by itself or with the film, whatever its rate, among the calculated solids and this network's gases, by rev-vdW-DF2's free energy at 300 °C.", "Rh(CH2CHCH2)(CO)2": {"reaction": "Rh(CH2CHCH2)(CO)2(g) → Rh(s) + 11/4 C(s) + CO2(g) + 5/4 CH4(g)", "electronic energy, and free energy at 200, 300 and 400 °C with each gas at 1 bar, in eV": {"rev-vdW-DF2": [-2.98, -3.39, -3.47, -3.55], "r²SCAN+rVV10": [-3.1, -3.51, -3.59, -3.67], "optB88-vdW": [-2.92, -3.33, -3.41, -3.49], "RPBE": [-2.18, -2.58, -2.67, -2.74]}, "agreement": "The functionals agree on the sign at 300 °C, where they differ by up to 0.92 eV, or 28% of its mean size."}, "H2": "none"}, "decomposition_in_the_gas": {"method": "Single points in Gaussian bases in our DFT code, on PBE0-D3(BJ) structures, for the single steps that a search with the learned potential OrbMol-v2 found likeliest. Saddles have transition-state theory's rates, and bonds that break without one a ceiling, from rejoining at every collision. The rates are for 10 Pa of the vapour in 100 Pa of N2, and are forward ones alone, so less is lost where the products rejoin. Surfaces, chains and routes of several steps aren't counted, and can be far faster. Against 5 measured rates of silanes' and aluminium alkyls' eliminations at high pressure, the rates were off by a mean factor of 18.1 in ωB97M-V, 19.8 in PBE0-D3(BJ) and 86.0 in r²SCAN-D4. As free-energy barriers, in ωB97M-V, 8 differences between them of over 0.2 eV (0.68 on average) were 29% off, and 100% had the right sign. So ωB97M-V missed our pass mark (tenfold, with differences under 50% off and 85% right in sign). No transition metal's rate was checked, nor the slowing at low pressure. These rates aren't in the simulation.", "Rh(CH2CHCH2)(CO)2": {"fastest_at_400_°C": "Rh(CH2CHCH2)(CO)2 → Rh(CH2CHCH2)(CO) + CO", "log10 of a ceiling on the calculated channels' forward rate per second at 200, 300 and 400 °C": {"ωB97M-V": [-1.3, 1.8, 3.7], "PBE0-D3(BJ)": [-3.8, 0.0, 2.5], "r²SCAN-D4": [-5.3, -1.3, 1.5], "ωB97M(2)": [-3.3, 0.4, 2.8], "CCSD(T)": [-2.2, 1.2, 3.3]}}, "H2": {"fastest_at_400_°C": "H2 → 2 H", "log10 of a ceiling on the calculated channels' forward rate per second at 200, 300 and 400 °C": {"ωB97M-V": [-39.8, -31.6, -25.8], "PBE0-D3(BJ)": [-38.0, -30.1, -24.5], "r²SCAN-D4": [-39.4, -31.3, -25.6], "ωB97M(2)": [-39.8, -31.6, -25.8], "CCSD(T)": [-40.2, -31.9, -26.1]}}}}, "simulated_growth": {"about": "Simulated every 25 °C. Growth is the metal's atoms a nm² in the last cycle, and counts from 0.15. It's unlimited, as in chemical vapour deposition, if it's over 30 or if a dose of the precursor by itself still deposits over a quarter as much after 200 to 1,900 s of it, on the shared steps, which lack any traps or routes that this cycle's add. That deposit may then still be changing, by tenfold or more. What one reactant deposits otherwise is named at about that share, and etching is a net loss of the metal. Such rates assume an endless supply of gas. Self-limited growth needn't be saturated, since the cycle may clear the residues that stop a reactant by itself. A window is where growth is self-limited, the metal's share of the deposit is within 9 at.% of the film's, the precursor doesn't go on depositing with its residues, and no foreign solid is named. One is named only if it's favoured at the end of every dose (in unlimited growth, of the precursor's), among the elements and the incomplete set of compounds, nearly all binary, that were calculated. The face also has to hold over one atom a nm² of each of its foreign elements, even if only in whole ligands, so a solid may be favoured within a window too. Of several, the one that gains most for each of its atoms is named, though another may be more stable. All four functionals put every checked deposition from a halide, a carbonyl or RuO4 too far uphill, by about half of its enthalpy's mean size, so a lack of growth, or etching, may be false even where they agree.", "doubt": "The precursor's carbon has no sink in the model's main runs, so any that stays shuts the face, and limits the growth by assumption. A lack of deposition by the precursor alone, or a window's upper end, is therefore no sign that it's stable. In the other limit, if its carbon can also become graphite with no barrier, which may be too easy, the precursor alone first goes on depositing at 175 °C in rev-vdW-DF2. Only bare C atoms and chains become graphite, so any other fragments can jam the face, and delay that by over 100 K. Near or below the simulated amounts of C*, DFT's layers rebuild the face or react, so their saturation is unsure, and a real face may go on reacting. Whether rev-vdW-DF2 has a window rests on which adsorbates are assumed to crowd each other.", "rev-vdW-DF2": {"outcomes": {"50 °C": "no growth of Rh, with solid C favoured", "75 °C": "no growth of Rh", "100 to 650 °C": "self-limited growth"}, "°C": [100, 150, 200, 250, 300, 350, 400], "Rh in a cycle": [0.3, 0.95, 1.8, 2.1, 2.1, 2.1, 2.1], "Rh from the precursor alone, with no sink for its carbon": [0, 0, 0, 0, 0, 0, 0], "Rh from the precursor alone, if its residues can form solids, and its carbon graphite, with no barrier": [0, 0.024, 2.8, 18, 170, 1600, 11000], "C left in broken ligands by its first dose": [7.7, 13, 13, 13, 13, 12, 12], "at_75_°C_where_the_cycles_give_no_growth": {"left_on_each_nm2": {"CO*": 5.2, "CHC*": 3.0, "H*": 2.2, "C*": 0.32}, "most_limiting_step": "None was confirmed. Making CO* → CO(g) ten times faster both ways raises the growth a few cycles later from 0.11 to 0.37, the most of 14 tried that pile up no residue, but that gain fades. Over the last 20 of 200 more cycles the mean growth is 0.12 with that haste, and 0.096 without. No other step was followed so long."}}, "r²SCAN+rVV10": {"outcomes": {"50 °C": "no growth of Rh, with solid C favoured", "75 to 100 °C": "no growth of Rh", "125 to 650 °C": "self-limited growth"}, "°C": [100, 150, 200, 250, 300, 350, 400], "Rh in a cycle": [0.092, 0.87, 2.0, 2.4, 2.6, 2.6, 2.6], "Rh from the precursor alone, with no sink for its carbon": [0.019, 0, 0, 0, 0, 0, 0], "Rh from the precursor alone, if its residues can form solids, and its carbon graphite, with no barrier": [0.0078, 0.031, 2.0, 20, 200, 1800, 13000], "C left in broken ligands by its first dose": [6.8, 12, 13, 13, 13, 13, 12], "at_100_°C_where_the_cycles_give_no_growth": {"left_on_each_nm2": {"H*": 9.1, "CO*": 6.6, "CHC*": 2.4}, "most_limiting_step": "CO* → CO(g), in the dose and purge of Rh(CH2CHCH2)(CO)2. Its barrier on the bare face is 2.33 eV. Made ten times faster both ways, it raises the growth a few cycles later from 0.09 to 0.36, the most of 10 tried that pile up no residue. Over the last 20 of 200 more cycles the mean growth is 0.24 with that haste, and 0.061 without."}}, "optB88-vdW": {"outcomes": {"50 °C": "no growth of Rh", "75 °C": "self-limited growth", "100 to 150 °C": "no growth of Rh", "175 to 650 °C": "self-limited growth, with solid C favoured"}, "°C": [100, 150, 200, 250, 300, 350, 400], "Rh in a cycle": [0.049, 0.13, 1.7, 2.5, 2.7, 2.6, 2.4], "Rh from the precursor alone, with no sink for its carbon": [0, 0, 0, 0, 0, 0, 0], "Rh from the precursor alone, if its residues can form solids, and its carbon graphite, with no barrier": [0.013, 0.03, 2.2, 20, 190, 1800, 12000], "still_changing_in_the_last_cycle": "75 to 100 °C", "earlier_cycles_that_did_grow_where_the_last_doesn't,_if_ten_or_more": {"100 °C": 62, "125 °C": 18, "150 °C": 11}, "C left in broken ligands by its first dose": [9.6, 13, 13, 13, 13, 12, 12], "at_50_°C_where_the_cycles_give_no_growth": {"left_on_each_nm2": {"CO*": 10, "H*": 1.7}, "most_limiting_step": "CO* → CO(g), in the dose and purge of Rh(CH2CHCH2)(CO)2. Its barrier on the bare face is 2.06 eV. Made ten times faster both ways, it raises the growth a few cycles later from 0.037 to 0.17, the most of 7 tried that pile up no residue. Over the last 20 of 200 more cycles the mean growth is 0.18 with that haste, and 0.037 without."}}, "RPBE": {"outcomes": {"50 °C": "self-limited growth, with solid C favoured", "75 to 625 °C": "no growth of Rh, with solid C favoured", "650 °C": "self-limited growth, with solid C favoured"}, "°C": [100, 150, 200, 250, 300, 350, 400], "Rh in a cycle": [0.031, 0.13, 0.081, 0.074, 0.072, 0.055, 0.045], "Rh from the precursor alone, with no sink for its carbon": [0, 0, 0, 0, 0, 0, 0], "Rh from the precursor alone, if its residues can form solids, and its carbon graphite, with no barrier": [0, 0.0057, 0.76, 11, 74, 790, 7000], "still_changing_in_the_last_cycle": "50 °C", "C left in broken ligands by its first dose": [11, 10, 10, 10, 9.3, 8.6, 8.4]}, "rev-vdW-DF2, if every adsorbate crowds every other": {"50 to 75 °C": "no growth of Rh, with solid C favoured", "100 to 475 °C": "self-limited growth, with solid C favoured", "500 to 650 °C": "self-limited growth"}}, "one_simulated_cycle": {"about": "Cycle 6 of rev-vdW-DF2's simulation at 250 °C, on each nm². Only the largest amounts are given.", "doses": [{"dose": "Rh(CH2CHCH2)(CO)2", "gases_given_off_less_taken_up": {"H2(g)": 4.2, "CO(g)": 4.2, "Rh(CH2CHCH2)(CO)2(g)": -2.1}, "left_after_its_purge": {"C*": 8.4, "CHC*": 2.1}}, {"dose": "H2", "gases_given_off_less_taken_up": {"H2(g)": -9.2, "CH4(g)": 3.9, "C2H4(g)": 1.2}, "left_after_its_purge": {"C*": 6.3}}]}, "simulated_window_up_to_400_°C": {"rev-vdW-DF2": "100 to 400 °C", "r²SCAN+rVV10": "125 to 400 °C", "optB88-vdW": "75 °C", "RPBE": "none", "agreement": "The functionals disagree on whether there is one.", "rev-vdW-DF2, if every adsorbate crowds every other": "none", "what the precursor's own deposition leaves of each window if its carbon can also become graphite with no barrier": {"rev-vdW-DF2": "100 to 175 °C", "r²SCAN+rVV10": "125 to 175 °C", "optB88-vdW": "75 °C"}, "caveat": "Within rev-vdW-DF2's window, a long dose of the precursor by itself favours solid C. It might go on decomposing on that solid, which the model can't show, so a real window may end far lower.", "solids_within_a_cycle": "At 250 °C rev-vdW-DF2 favours solid C after Rh(CH2CHCH2)(CO)2, by 0.94 eV an atom. The model keeps such atoms on top, for another dose to remove, so a real film may be less pure, or that solid.", "self-limited growth, without the window's other conditions": {"rev-vdW-DF2": "100 to 400 °C", "r²SCAN+rVV10": "125 to 400 °C", "optB88-vdW": "75 and 175 to 400 °C", "RPBE": "50 °C"}}}